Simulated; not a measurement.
{"property": "adsorption energy", "adsorbate": "Zr(NMe2)4", "adsorbate_name": "tetrakis(dimethylamido)zirconium", "adsorbate_formula": "C8H24N4Zr", "surface": "a free monolayer of h-BN", "series": ["Adsorption of compounds of Zr on a free monolayer of h-BN, changing the ligands", "Adsorption of the compounds M(NMe2)4 on a free monolayer of h-BN, changing the central atom M", "Adsorption of Zr(NMe2)4 on layered materials, changing the material"], "definition": "The energy of the slab with one adsorbate, less those of the relaxed clean slab and the free adsorbate, so that a negative one means binding. It has no zero-point, thermal or spin–orbit term.", "method": "Plane-wave PAW DFT, with a dipole correction and Gaussian smearing of 0.01 eV, extrapolated to none. r²SCAN+rVV10 relaxed the slabs at a cutoff of 570 eV with the Γ point. rev-vdW-DF2, RPBE-D3, HSE06-D3 and ωB97M-V are self-consistent single points on those structures, at 510 eV (570 for ωB97M-V). D3 is the dftd3 library's, with zero damping for RPBE and Becke–Johnson damping for HSE06. The free adsorbate is in a box, at Γ, relaxed from a conformer that the learned potential OrbMol chose. The DFT code's cutoffs are the middle of a smooth edge, and its single points have its search for lower electronic states. The slab's runs have no spin, and that with the adsorbate was tested for a magnetic state.", "slab": "The sheet has the bulk crystal's lattice, and one atom is held so that it can't drift. Its cell has 25 B and 25 N, and one adsorbate on one side, which is 0.74 per nm².", "search": "The learned potential PET-MAD with D3 and another learned potential proposed poses from 240 starts and 48 further moves. DFT took a few steps in 10 trials, and went on to relax 4. The search was for the whole molecule, and didn't look for its reactions, whose products may lie much lower. Starts were put in contact, so a barrier may lie between the gas and a structure here.", "known_errors": "Against 9 measured energies of hydrocarbons, N₂ and CO on graphite or graphene, r²SCAN+rVV10 passed our check. It missed them by 0.01 eV on average (3% of their mean), and changes between like cases by 0.02 eV (7%). The other methods' errors in the energies were 6% in rev-vdW-DF2 and 6% in RPBE-D3. None of those adsorbates had Zr, so this case counts as unchecked. In 76 adsorptions of molecules on silicon and, less often, its oxide and nitride, mostly weak ones, the mean differences from our values corrected to CCSD(T) were 8% (0.05 eV) for r²SCAN+rVV10, 10% for rev-vdW-DF2, 12% for ωB97M-V, 15% for RPBE-D3 and 17% for HSE06-D3. In 70 random cases, two searches that were at least as thorough as this one differed by over 0.05 eV in five (by up to 1.2 eV, or about 50%), and in a sixth only one of them found a minimum with the molecule whole. So a lower structure is missed in a few per cent or more. In 25 cases, 1.3 to 2 times the area moved the energy by 0.02 eV on average (1%), and 0.19 at most. In 27 cases on nine crystalline faces, a slab half as thick again moved it by 0.01 eV on average (1%) and 0.08 at most, but on rutile TiO₂(110) the thickness moved it by up to 0.3 eV (12%).", "adsorption_energy_eV": {"r²SCAN+rVV10": -0.7, "rev-vdW-DF2": -0.61, "RPBE-D3": -0.65, "HSE06-D3": -0.74, "ωB97M-V": -0.84}, "agreement": "The 5 functionals agree on the sign. They span 0.23 eV, or 33% of r²SCAN+rVV10's value.", "log10_of_the_desorption_rate_per_s": {"about": "Only an estimate, which takes the binding energy for the barrier. Its prefactor of 1e16 per second is assumed, and could be off by two or three powers of ten. Each 0.1 eV of error in the energy is about another, and r²SCAN+rVV10 mostly binds too strongly, so the true rate is probably higher, and may lie outside the range. A reaction may come first.", "150 °C": {"r²SCAN+rVV10": 8, "range_over_the_functionals": [6, 9]}, "300 °C": {"r²SCAN+rVV10": 10, "range_over_the_functionals": [9, 11]}}, "in_r²SCAN+rVV10": {"geometry": {"about": "A bond here is a distance within 0.4 Å of the sum of two covalent radii, or 0.3 Å with H.", "binding": "No atom of it is within bonding distance of the surface, and it has no ordinary hydrogen bond.", "pair_that_comes_nearest_to_a_bond_ang": {"adsorbate Zr to surface N": 3.84}, "height_of_its_lowest_C_over_the_outermost_B_and_N_ang": 3.19, "its_most_changed_bonds_free_and_adsorbed_ang": {"Zr–N": [[2.058, 2.072], [2.058, 2.071], [2.058, 2.052], [2.059, 2.059]]}, "largest_move_in_the_slab_but_for_H_ang": {"N": 0.06}, "shortest_distance_to_its_periodic_images_ang": 5.22}, "parts_of_the_energy_eV": {"straining_the_slab": 0.01, "straining_the_adsorbate": 0.2, "between_its_periodic_images_without_the_slab": -0.02, "joining_the_two_in_those_shapes": -0.89}, "rVV10's_term_within_the_whole_eV": -0.61, "bader_charges_e": {"net_on_the_adsorbate's_atoms": 0.01}, "dipole_of_the_free_adsorbate_debye": 0.03, "shift_of_the_vacuum_level_on_adsorption_eV": 0.0, "other_relaxed_structures": [{"binding": "No atom of it is within bonding distance of the surface, and it has no ordinary hydrogen bond.", "energy_from_the_same_zero_eV": -0.65}, {"binding": "1 of its N is bonded to 1 B of the surface.", "closest_bonds": ["adsorbate N (which had bonds to 2 C and 1 Zr) to surface B (which had bonds to 3 N), 1.69 Å"], "energy_from_the_same_zero_eV": -0.59}, {"binding": "1 of its N is bonded to 1 B of the surface; its Zr is bonded to 1 N of the surface.", "closest_bonds": ["adsorbate N (which had bonds to 2 C and 1 Zr) to surface B (which had bonds to 3 N), 1.71 Å", "adsorbate Zr (which had bonds to 4 N) to surface N (which had bonds to 3 B), 2.70 Å"], "energy_from_the_same_zero_eV": -0.54}], "structure": {"about": "In Å, from the slab's nearest atom, with z along the outward normal.", "cell_ang": [[12.503, 0.0, 0.0], [-6.251, 10.828, 0.0], [0.0, 0.0, 24.0]], "adsorbate": ["Zr -2.61 -2.86 3.88", "C -5.80 -2.89 3.24", "N -4.51 -3.52 3.46", "C -4.65 -4.93 3.75", "H -6.38 -3.43 2.49", "H -6.40 -2.88 4.17", "H -5.68 -1.86 2.89", "H -5.37 -5.11 4.56", "H -3.69 -5.36 4.08", "H -4.97 -5.51 2.88", "C -0.91 -0.18 3.21", "N -2.14 -0.92 3.37", "C -3.25 -0.06 3.71", "H -0.58 0.28 4.16", "H -0.11 -0.82 2.84", "H -1.04 0.64 2.49", "H -3.55 0.58 2.87", "H -3.02 0.59 4.57", "H -4.13 -0.65 4.00", "C -3.59 -3.32 6.85", "N -2.65 -2.72 5.95", "C -1.64 -1.97 6.67", "H -4.36 -3.87 6.31", "H -4.10 -2.57 7.48", "H -3.11 -4.03 7.54", "H -0.94 -1.49 5.98", "H -2.09 -1.17 7.28", "H -1.05 -2.61 7.35", "C -1.05 -5.64 3.23", "N -1.10 -4.21 3.42", "C 0.18 -3.70 3.85", "H -0.87 -6.18 4.17", "H -1.98 -6.01 2.79", "H -0.24 -5.92 2.54", "H 0.11 -2.64 4.14", "H 0.57 -4.24 4.73", "H 0.94 -3.76 3.05"], "nearest_atoms_of_the_slab": ["B 0.00 0.00 0.00", "N -7.50 -2.89 0.00", "B -1.25 -6.49 0.00", "B -6.25 -2.17 0.00", "N 0.00 1.44 0.00", "N 0.00 -7.22 0.01", "B -7.50 -4.33 0.02", "N -1.25 -0.72 -0.01", "N -1.25 -5.05 -0.01", "N -5.00 -2.89 0.00", "B -1.25 2.17 0.02", "B -2.50 0.00 0.02", "N -6.25 -5.05 0.03", "B -5.00 -4.33 0.03", "N -2.50 1.44 0.03", "B 1.25 -6.50 0.03", "B 0.00 -4.33 0.03", "N 1.25 -5.05 0.04", "N -2.50 -7.22 0.02", "N -3.75 -5.05 0.04", "N 1.25 -0.72 0.02", "N -3.75 -0.72 0.03", "N -6.25 -0.72 0.02", "B -5.00 0.00 0.03", "B -3.75 -6.50 0.03", "B -3.75 2.17 0.03", "B -6.25 -6.50 0.03", "B -2.50 -4.33 0.03"]}}, "orbital_levels_from_the_vacuum_eV": {"about": "A thin slab's edges differ from a thick crystal's, and may be those of either face. An empty level within 1.2 eV of the vacuum is left out.", "r²SCAN+rVV10": {"clean_slab_over_the_whole_zone": {"highest_filled": -6.03}, "free_adsorbate": {"highest_filled": -4.71}, "clean_slab_on_the_mesh": {"highest_filled": -6.44}, "with_the_adsorbate_on_the_mesh": {"highest_filled": -4.46, "shares_of_those_on_the_adsorbate": [0.99]}}, "HSE06": {"clean_slab_over_the_whole_zone": {"highest_filled": -6.57}, "free_adsorbate": {"highest_filled": -5.35}, "clean_slab_on_the_mesh": {"highest_filled": -7.0}, "with_the_adsorbate_on_the_mesh": {"highest_filled": -5.07, "shares_of_those_on_the_adsorbate": [0.99]}}}, "runs_below": "They are those on the slab with its adsorbate, and any that ran out of memory. The references' had like inputs, and are left out with their warnings. The first steps were stopped after six on purpose, which the DFT code can call a failure.", "run_times": ["run in the DFT code that needed more memory: 66 s on 8 vCPUs (AMD EPYC).", "relaxations with a learned potential, and not DFT (87 atoms): 61 s on one shared H100.", "search for poses with the learned potential PET-MAD-S 1.6.0 and D3 (87 atoms): 1,007 s on 16 vCPUs (Intel Xeon).", "r²SCAN+rVV10 first steps from several poses in the DFT code, 3 runs (87 atoms): 185 to 384 s each on 8 vCPUs (AMD EPYC, Intel Xeon).", "r²SCAN+rVV10 relaxation, 4 runs (87 atoms): 46 to 237 s each on 8 vCPUs (AMD EPYC, Intel Xeon).", "r²SCAN+rVV10 single point, 4 runs (87 atoms): 112 to 271 s each on 8 vCPUs (AMD EPYC, Intel Xeon).", "rev-vdW-DF2 and RPBE single points (87 atoms): 22 s on 8 vCPUs (AMD EPYC).", "HSE06 single point (87 atoms): 186 s on 8 vCPUs (AMD EPYC).", "ωB97M-V single point (87 atoms): 700 s on 8 vCPUs (Intel Xeon)."]}